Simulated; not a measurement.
{"step": "Zn–O + H₂O → Zn–OH + H–O, on a path that also includes another move of the atoms", "site": "one of the stack's own Zn–O bonds", "place": "0.1 Å into the amorphous InGaZn₄O₇ from interface 2, amorphous InGaZn₄O₇ over amorphous Al₂O₃", "stack": "amorphous Al₂O₃ on amorphous InGaZn₄O₇", "model": "The clean cell has 273 atoms and is 11.0 × 11.0 Å in the plane. It repeats 14 Å of amorphous InGaZn₄O₇ and 11 Å of amorphous Al₂O₃, with no vacuum. The periodic stack has 14 Å of amorphous InGaZn₄O₇ and 11 Å of amorphous Al₂O₃, with two abrupt interfaces and no hydrogen. Both glasses were melted and quenched together, with walls to keep their cations from mixing, on the learned potential NEP89, and then annealed on the learned potential PET-MAD, while a restraint kept the layers from polarising along the normal. This one was chosen from 10 that r²SCAN relaxed, by their energies, gaps, built-in fields and odd coordinations. r²SCAN aged it by keeping whichever of 490 local disturbances lowered it, and relaxed its atoms and its period at a fixed area. The disorder of so small a cell leaves a built-in field of about 0.6 V/nm in the amorphous Al₂O₃, in r²SCAN. It is one model of many possible local structures.", "method": "Plane-wave PAW DFT in our DFT code, with waves that fade out about a cutoff of 510 eV and end at 561, the one k-point (¼, ¼, ¼) and 0.01 eV of Gaussian smearing. A model of springs sketched routes for this step, with its possible partners and the sides from which they meet. PET-MAD and another learned potential followed those, and proposed 2 routes. The meta-GGA r²SCAN took a single point at each one's top, and relaxed the ends of each, with all atoms free in a fixed lattice. It ran a climbing-image nudged elastic band of five inner images on 2 of them, and the one with about the lowest top is given, with a preference for the named bonds and for low ends. The screened hybrid HSE06 then relaxed that route's ends and band again. The values in the double range-separated hybrid HISS are single points on HSE06's structures. The values in r²SCAN+rVV10 and the GGA RPBE are single points on r²SCAN's structures. The periodic images of each stage's fitted dipole are removed by this study's own model of layered dielectrics. Every functional's start, top and end were solved with a search for lower electronic states. This is one step at one site of one model, and another mechanism can be lower. The energies have no vibrations, tunnelling or temperature.", "known_errors": "Against 10 measured activation energies of H₂'s reaction with dangling bonds and of the H's loss, with zero-point terms, HSE06 was 0.35 eV off on average (16% of their size). That missed our marks, but beat predicting no change between like cases. The others' mean misses were: HISS 0.36 eV (17%), r²SCAN 0.39 eV (18%). At the Si and Ge of a channel, its barriers counted from H₂ in the gas were on average 0.33 eV too low (21%), and its energies to free an H atom 0.48 eV too high (18%). Some of the measured barriers count from H₂ dissolved in the oxide, which could move that first error by 0.1 eV (6%) either way. Those are all in Si, SiGe, SiC or SiO₂, and no other material's, passivant's or step's energy was checked. In 162 cases drawn at random, a wider search from another seed found a top over 0.1 eV lower in r²SCAN for 11, by up to 1.05 eV (65% of its barrier). In 124 cases, VASP's r²SCAN barrier on the same structures differed by 0.01 eV on average (0.9%).", "notes": ["In HSE06 and r²SCAN no part of the molecule ends on the bond's own Zn58.", "In HSE06 and r²SCAN the program warned that an end may lie above its minimum, which would make the barrier from it too low.", "In HSE06 the path passes a well of at least 0.62 eV, so it is more than one step, and only one of its tops was climbed.", "In HSE06 the path dips at least 0.26 eV under its end on that side of the top, so the barrier from that dip is higher.", "In r²SCAN the path passes a well of at least 0.56 eV, so it is more than one step, and only one of its tops was climbed.", "In r²SCAN the path dips at least 0.08 eV under its end on that side of the top, so the barrier from that dip is higher.", "The two paths differ in whether Zn58–O113 changes, so some of the functionals' spread may come from that."], "conventions": "The reaction energy is the end's less the start's. Each is this route's own local minimum, with the reactants or the products side by side, and their lowest form can lie well under it. Atoms keep their numbers in the clean stack, but for added ones and the site's own H, which follow those, and z runs across the layers. Each near atom is given in one periodic image, so a bond may cross the cell's edge. An IAO charge is an atom's charge in our DFT code's intrinsic atomic orbitals.", "bonds_in_HSE06": {"broken": ["In19–O113", "O274–H276"], "formed": ["Zn50–O274", "O113–H276"]}, "reaction_energy_eV": {"HSE06": 0.45, "HISS": 0.38, "r²SCAN": 0.47, "r²SCAN+rVV10": 0.48, "RPBE": 0.6}, "paths": {"HSE06": {"distance_along_it_angstrom": [0.0, 3.63, 6.07, 7.63, 9.52, 12.0, 14.9], "uncorrected_energy_eV": [0.0, 0.3, 1.14, 0.61, 0.19, 0.81, 0.46], "lengths_angstrom": {"In19–O113": [2.24, 2.25, 2.53, 2.95, 2.83, 2.36, 2.69], "Zn50–O274": [2.44, 3.42, 3.71, 4.06, 3.93, 2.9, 2.09], "Zn58–O113": [2.01, 1.99, 2.09, 2.1, 3.12, 2.75, 2.27], "Zn58–O274": [2.81, 2.53, 2.47, 2.55, 2.05, 2.03, 2.64], "O113–H276": [3.43, 3.2, 2.21, 1.53, 0.97, 0.99, 0.96], "O274–H276": [1.0, 1.39, 0.97, 1.0, 1.67, 2.89, 4.26]}}, "r²SCAN": {"distance_along_it_angstrom": [0.0, 3.59, 5.99, 7.71, 10.18, 12.84, 15.42], "uncorrected_energy_eV": [0.0, 0.6, 1.27, 0.89, 0.39, 0.95, 0.47], "lengths_angstrom": {"In19–O113": [2.25, 2.25, 2.37, 2.65, 2.87, 2.35, 2.58], "Zn50–O274": [2.41, 3.44, 3.48, 3.75, 3.93, 2.77, 2.09], "Zn58–O113": [2.01, 1.99, 2.04, 2.07, 3.13, 2.75, 2.46], "Zn58–O274": [2.81, 2.43, 2.56, 2.85, 2.04, 2.02, 2.38], "O113–H276": [3.42, 3.17, 2.46, 1.95, 0.97, 1.0, 0.97], "O274–H276": [1.01, 1.4, 1.01, 0.97, 1.66, 2.98, 4.22]}}}, "hydrogen's_vibrations_in_r²SCAN": {"moving_atoms_with_all_others_held": ["H276"], "harmonic_modes_per_cm": {"start": [1062, 1350, 2707], "top": [865, 1453, 2720], "end": [552, 991, 3557]}, "note": "The top's unstable mode needs atoms that are held here, so it isn't among these, and the top's zero-point term keeps a mode too many.", "zero_point_energy_to_add_eV": {"barrier": {"H": -0.005, "D": -0.004}, "reverse_barrier": {"H": -0.004, "D": -0.003}, "reaction_energy": {"H": -0.001, "D": -0.001}}}, "electrons_in_HSE06": {"gap of amorphous InGaZn₄O₇, eV": 2.47, "start": {"iao_charges": {"O274": -0.83, "H275": 0.36, "H276": 0.36, "Zn58": 1.52, "O113": -0.98}}, "top": {"iao_charges": {"O274": -0.67, "H275": 0.39, "H276": 0.36, "Zn58": 1.52, "O113": -0.98}}, "end": {"iao_charges": {"O274": -1.08, "H275": 0.35, "H276": 0.36, "Zn58": 1.52, "O113": -0.83}}}, "ends_in_HSE06": {"start": [{"atom": "O274", "bonds_angstrom": {"H275": 0.99, "H276": 1.003, "Zn25": 2.049}, "bond_angles_degrees": [108.0, 108.5, 118.9]}, {"atom": "H275", "bonds_angstrom": {"O274": 0.99}}, {"atom": "H276", "bonds_angstrom": {"O274": 1.003}}, {"atom": "Zn58", "bonds_angstrom": {"O95": 1.932, "O242": 1.949, "O113": 2.011, "O235": 2.063}, "bond_angles_degrees": [78.7, 93.6, 96.8, 113.8, 135.9, 141.3]}, {"atom": "O113", "bonds_angstrom": {"Al152": 1.801, "Zn58": 2.011, "In19": 2.241}, "bond_angles_degrees": [97.3, 106.4, 156.3]}], "end": [{"atom": "O274", "bonds_angstrom": {"H275": 0.966, "Zn25": 1.969, "Zn50": 2.092}, "bond_angles_degrees": [91.1, 112.8, 118.4]}, {"atom": "H275", "bonds_angstrom": {"O274": 0.966}}, {"atom": "H276", "bonds_angstrom": {"O113": 0.964}}, {"atom": "Zn58", "bonds_angstrom": {"O95": 1.877, "O242": 1.908, "O235": 2.004, "O113": 2.274}, "bond_angles_degrees": [82.6, 83.0, 103.5, 112.5, 126.2, 152.5]}, {"atom": "O113", "bonds_angstrom": {"H276": 0.964, "Al152": 1.838, "Zn58": 2.274}, "bond_angles_degrees": [100.5, 103.2, 103.9]}]}, "near_atoms_in_HSE06_angstrom": {"start": {"H276": [-1.33, -0.17, 0.97], "O274": [-2.19, 0.34, 0.99], "H275": [-2.59, 0.31, 0.08], "O242": [-1.04, -0.17, -1.52], "Zn58": [-0.42, 1.55, -0.83], "O113": [1.48, 0.93, -0.64], "Al175": [-0.44, -1.61, -0.8], "O212": [-0.16, -1.14, 0.92], "In19": [1.72, 0.24, 1.48], "O95": [-0.98, 2.77, 0.56], "O68": [0.99, -2.53, -1.25], "Ga7": [-0.94, -2.09, 2.36], "Al152": [2.0, 1.26, -2.34], "Al170": [-2.41, 0.34, -2.54], "O83": [-1.76, -0.71, 3.32], "Ga1": [2.6, -2.46, -0.33], "O235": [-1.78, 2.15, -2.26], "Zn29": [-3.61, -1.72, -0.71], "O205": [-3.65, 0.25, -1.17], "O221": [0.66, 1.14, -3.5], "Zn50": [-2.64, 2.63, 1.7], "O82": [3.97, -1.47, -1.07], "Zn25": [-3.64, -0.2, 2.34], "In20": [3.48, 2.88, -0.14], "O135": [2.47, 2.93, -2.12], "O67": [-4.37, 1.64, 1.31], "Al189": [-4.46, 1.7, -0.47], "O124": [-4.62, -1.46, 0.99]}, "top, those over 0.1 Å from the start": {"H276": [0.0, 0.0, 0.0], "O274": [-0.02, 0.19, 0.96], "H275": [-0.81, -0.31, 1.22], "O242": [-0.9, -0.13, -1.51], "Zn58": [-0.32, 1.76, -0.93], "O113": [1.69, 1.25, -0.68], "Al175": [-0.62, -1.8, -1.15], "O212": [-1.39, -1.82, 0.51], "In19": [1.97, 0.44, 1.7], "O68": [0.92, -2.64, -1.21], "Ga7": [-1.25, -2.2, 2.29], "Al152": [2.09, 1.32, -2.45], "O83": [-1.81, -0.51, 2.94], "Zn29": [-3.22, -1.54, -0.39], "Zn50": [-2.61, 2.71, 1.77], "Zn25": [-3.71, -0.15, 2.39], "In20": [3.4, 2.86, -0.27], "O135": [2.63, 2.97, -2.33], "O67": [-4.15, 1.54, 1.34], "Al189": [-4.36, 1.63, -0.45], "O124": [-4.56, -1.47, 1.09]}, "end, those over 0.1 Å from the start": {"H276": [1.31, -0.23, -1.1], "O274": [-2.28, 0.5, 1.06], "H275": [-1.42, 0.11, 1.22], "Zn58": [-0.67, 1.46, -0.79], "O113": [1.47, 0.7, -0.93], "Al175": [-0.51, -1.63, -0.68], "O212": [-0.08, -1.09, 0.98], "In19": [1.72, 0.18, 1.69], "O95": [-0.88, 2.79, 0.51], "O68": [0.99, -2.42, -1.24], "Al152": [2.05, 1.33, -2.56], "Zn29": [-3.43, -1.4, -0.45], "O205": [-3.77, 0.25, -1.36], "O221": [0.65, 1.17, -3.62], "Zn50": [-2.59, 2.49, 1.65], "O67": [-4.51, 1.64, 1.27], "O124": [-4.66, -1.4, 1.08]}}, "other_routes_in_r²SCAN": ["Its top lies 0.03 eV over the given one's, and in it O212–H276 also breaks and O274–H276 doesn't change as named."], "run_times": ["r²SCAN relaxation in our DFT code (273 atoms): 41 s on 16 vCPUs (AMD EPYC).", "r²SCAN single point with a search for lower states in our DFT code, 4 runs (273 to 276 atoms): 137 to 292 s each on 16 vCPUs (AMD EPYC, Intel Xeon).", "sketches of the reaction's routes from a model of springs: 6 s on 2 vCPUs (AMD EPYC).", "searches for saddles and their ends with a learned potential, and not DFT (276 atoms): 104 s on one shared H100.", "r²SCAN single point in our DFT code, 2 runs (276 atoms): 48 to 67 s each on 16 vCPUs (AMD EPYC, Intel Xeon).", "r²SCAN relaxation of a reaction's end in our DFT code, 4 runs (276 atoms): 117 to 153 s each on 16 vCPUs (AMD EPYC, Intel Xeon).", "search of the reaction's routes with the learned potential PET-MAD (276 atoms): 1,614 s on 16 vCPUs (AMD EPYC).", "r²SCAN elastic band in our DFT code, 2 runs (276 atoms): 648 to 2,252 s each on 16 vCPUs (AMD EPYC, Intel Xeon).", "HSE06 relaxation in our DFT code (273 atoms): 400 s on 16 vCPUs (AMD EPYC).", "HSE06 single point with a search for lower states in our DFT code (273 atoms): 607 s on 32 vCPUs (AMD EPYC).", "HSE06 relaxation of a reaction's end in our DFT code, 2 runs (276 atoms): 17 to 24 s each on one H200.", "HSE06 elastic band in our DFT code (276 atoms): 137 s on one H200.", "HSE06 single point with a search for lower states in our DFT code, 3 runs (276 atoms): 35 to 36 s each on one H200.", "HISS single point with a search for lower states in our DFT code, 3 runs (276 atoms): 51 to 75 s each on one H200.", "HISS single point with a search for lower states in our DFT code (273 atoms): 625 s on 32 vCPUs (AMD EPYC).", "RPBE single point with a search for lower states in our DFT code, 4 runs (273 to 276 atoms): 94 to 281 s each on 16 vCPUs (AMD EPYC, Intel Xeon).", "r²SCAN+rVV10 single point with a search for lower states in our DFT code, 4 runs (273 to 276 atoms): 183 to 238 s each on 16 vCPUs (AMD EPYC, Intel Xeon).", "r²SCAN displacements of hydrogen in our DFT code, 3 runs (276 atoms): 153 to 500 s each on 16 vCPUs (AMD EPYC, Intel Xeon)."]}